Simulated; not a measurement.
{"formula": "NiIn2PuO8", "space_group": "C2/m", "property": "refractive index and optical absorption", "method": {"name": "r²SCAN+U by independent particles, moved to HSE06's gap, without excitons, local fields, phonons or spin–orbit coupling", "program": "dft", "known_error": "We have no test on magnets, and in our tests on 54 other crystals with direct gaps over 1.2 eV, it missed the refractive index measured below the gap by 3% on average."}, "notes": ["Spin–orbit coupling, which is left out, splits a partly filled f shell, and may change the gap and this spectrum markedly.", "HSE06 can hold up moments and open a false gap in a compound that is really a metal, as many with one d electron or a mixed valence are.", "The onsets share the error of HSE06's gap. We have no test on such magnets, and in our tests on four magnetic dioxides of actinides HSE06 missed the measured gap by 0.3 eV on average.", "The remaining notes are on the crystal's structure and ground state.", "A partly filled 5f shell has several states in r²SCAN, and a calculation can end in one that is up to 0.1 eV per atom above the lowest, with another gap and another ranking of the magnetic orders.", "r²SCAN puts the filled 5f levels of plutonium too high and the empty ones too low, so the real gap may be much wider than r²SCAN's, as it was by 1.5 to 2 eV in our tests of three dioxides.", "r²SCAN+U can choose the wrong magnetic order, or give one to a crystal that really has none."], "caution": "Some of these results are doubtful; see the notes after them.", "values": {"refractive_index_at_long_wavelengths": 2.43, "electronic_permittivity": 5.91, "refractive_index_at_589_nm": 2.82, "refractive_index_at_589_nm_by_polarisation": {"at 13° from a": 2.36, "at 18° from c": 2.73, "along b": 3.29}, "birefringence_at_long_wavelengths": 0.433, "birefringence_at_589_nm": 0.931, "abbe_number": null, "onset_of_direct_absorption_at_1_per_μm_eV": 2.2, "onset_above_band_gap_eV": 0.45, "onset_of_direct_absorption_at_10_per_μm_eV": 2.29, "direct_absorption_at_589_nm_per_μm": 0.42, "efficiency_of_an_ideal_solar_cell_0.5_μm_thick_by_direct_absorption_percent": 17.0}, "structure": {"cell": {"a": 7.098, "b": 6.615, "c": 6.462, "beta": 95.31}, "sites": [["Ni", "2a", 0, 0, 0], ["In", "4i", 0.4706, 0, 0.2332], ["Pu", "2c", 0, 0, 0.5], ["O", "4g", 0, 0.2863, 0], ["O", "4h", 0, 0.3039, 0.5], ["O", "4i", 0.1684, 0, 0.2412], ["O", "4i", 0.1945, 0, 0.7148]], "relaxed_in": "r²SCAN+U (U = 2.4 eV on Ni)", "starting_structure": "a calculated one from the Alexandria database"}, "ground_state": {"method": "r²SCAN+U", "program": "dft", "energy_above_hull_meV_per_atom": 120, "magnetic_order": "antiferromagnetic"}, "notes_on_the_results": {"notes": ["Every transition is moved up by 1.28 eV, which makes the least direct gap 1.77 eV, as in HSE06. That is also its band gap, to within 0.02 eV.", "The transition across r²SCAN+U's least direct gap is forbidden or nearly so: its Kane energy 2|p|²/m is under 0.01 eV. No transition at that point up to 3.0 eV higher has a mean Kane energy of 1 eV.", "Direct absorption that is under 1 per μm, but can still matter in a thick piece, begins at the least direct gap of 1.77 eV.", "Some polarisation reaches 1 per μm at 2.19 eV, and at 2.39 eV all of them do, a spread of 0.19 eV. The first polarisation lies along b and the last at 42° from a, 90° apart.", "Up to 9 eV, the mean ε₂, smoothed by 0.1 eV, has peaks of 2.6 at 2.4 eV, 5.6 at 3.8 eV, 5.1 at 4.3 eV and 5.6 at 5.6 eV.", "Light of 589 nm lies above the direct gap, so the index there is the real part of a complex one, which we haven't tested and which can change fast with the wavelength. The mean index doesn't rise from 656 nm to 486, where it is 2.68 and 2.63, so it has no Abbe number.", "Sunlight (AM1.5G) offers 20.9 mA/cm² above the band gap of 1.76 eV, of which a film 500 nm thick on a mirror, with no reflection at its front, absorbs 12.8. With only the radiative loss of a perfect absorber with that gap, a film's efficiency would be 17.0%. That is as uncertain as the absorption near the edge.", "The shift exceeds the gap that it corrects, so the strength of the absorption near the edge is uncertain. Where that absorption is strong, the index is uncertain too, even at long wavelengths. In a magnet one shift for all transitions is crude, and those within an ion's own shell, which colour many such crystals, are missing. With Pu, spin–orbit coupling could lower the edge by anything from almost nothing to about 1.2 eV, and no value from this spectrum is corrected for that. If p, d or f levels of Pu form a band edge, spin–orbit coupling mixes them, which can brighten a weak or forbidden transition, though not one that parity forbids, and can shrink the spread between polarisations. r²SCAN+U misplaces the f levels of Pu, so the transitions from or to them are unreliable.", "The remaining notes are on the crystal's structure and ground state.", "The ground state's moments on plutonium are the spins alone, without the orbital moments that spin–orbit coupling brings. The real moments on plutonium, and their order, may be quite different, or they may vanish."]}, "run_times": {"this_property": ["HSE06 single point with band energies, 2 runs (24 atoms, 24 k-points, bands at 4 k-points, spin-polarised): 8.6 to 8.9 min each on 16 vCPUs (Intel Xeon).", "PBEsol+U single point, 2 runs (24 atoms, 8 k-points, spin-polarised): 28 s each on 4 vCPUs (Intel Xeon).", "PBEsol+U search for the lowest filling of the orbitals (24 atoms, 8 k-points, spin-polarised, light settings): 3.6 min on 4 vCPUs (Intel Xeon).", "r²SCAN+U single point with independent-particle optics, 2 runs (24 atoms, 128 k-points, spin-polarised): 28 s (1 k-point for the optics, 62 empty bands) and 15 min (102 empty bands, k·p interpolation between the k-points) on 16 vCPUs (AMD EPYC).", "Together these used 9.0 vCPU-hours."]}}